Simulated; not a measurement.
{"formula": "Li3EuMnN3", "space_group": "R-3", "property": "magnetic ground state among collinear orders", "method": {"name": "r²SCAN", "program": "dft", "known_error": "On insulators without a U in our tests, it told rightly whether a magnet has a net moment or is an antiferromagnet in 124 of 135, missed measured ordered moments by 0.4 μB on average, and gave an order to 9 of 22 that really have none. Its competing phases and elements may have used any of our builds. Put on one zero, their energies agreed within 0.13 meV per atom in nine of ten, but about one magnetic run in fifty ended in another state."}, "notes": ["The moments are spins alone, and a site's is that within a sphere whose radius is about 0.4 of its atom's shortest bond.", "r²SCAN can make the volume of a compound of divalent Eu 5% too small.", "r²SCAN puts europium's filled 4f states too high, so the real gap may be much wider than r²SCAN's."], "caution": "Some of these results are doubtful; see the notes after them.", "values": {"magnetic_order": "ferrimagnetic", "kind_of_order_is_decided_in_this_method": true, "net_moment_μB_per_formula_unit": 7.0, "magnetisation_T": 0.91, "site_moments_μB": {"Eu": 6.57, "Mn": [1.92, -1.55], "N": -0.04}, "list_of_orders": [{"order": "spins opposed in all of the Mn–Mn pairs at 2.52 Å, all at 5.00 Å, all of the Eu–Eu pairs at 3.35 Å and none of the Eu–Mn pairs at 3.52 Å", "energy_meV_per_magnetic_atom": -13.6}, {"order": "the ground state's order (spins opposed in all of the Mn–Mn pairs at 2.52 Å, all at 5.00 Å, none of the Eu–Eu pairs at 3.35 Å and half of the Eu–Mn pairs at 3.52 Å)", "energy_meV_per_magnetic_atom": -13.4}, {"order": "spins opposed in all of the Mn–Mn pairs at 2.52 Å, none at 5.00 Å, all of the Eu–Eu pairs at 3.35 Å and none of the Eu–Mn pairs at 3.52 Å", "energy_meV_per_magnetic_atom": -13.1}, {"order": "parallel spins", "energy_meV_per_magnetic_atom": 0}, {"order": "Eu opposed to Mn (spins opposed in none of the Mn–Mn pairs at 2.52 Å, none at 5.00 Å, none of the Eu–Eu pairs at 3.35 Å and all of the Eu–Mn pairs at 3.52 Å) (1.4 μB on Mn)", "energy_meV_per_magnetic_atom": 54}]}, "structure": {"cell": {"a": 5.762, "c": 18.718}, "sites": [["Li", "18f", 0.0261, 0.3924, 0.3693], ["Eu", "6c", 0, 0, 0.1611], ["Mn", "6c", 0, 0, 0.4356], ["N", "18f", 0.0058, 0.3012, 0.5883]], "relaxed_in": "r²SCAN", "starting_structure": "a calculated one from the Open Quantum Materials Database"}, "ground_state": {"method": "r²SCAN", "program": "dft", "energy_above_hull_meV_per_atom": 0}, "notes_on_the_results": {"notes": ["By their coarse meshes of k-points, the list's energies can be several meV off.", "Mn spins are opposed in all of the Mn–Mn pairs at 2.41 Å.", "This is the lowest state found from 23 collinear starts. The list's distances and energies, per Eu or Mn atom, are from rougher runs with fewer k-points, on the structure relaxed from parallel spins. With the two compared states relaxed and with the full k-points, this state lies 27 meV per Eu or Mn atom below parallel spins. The order that is lowest in the list has no final run to set against this one, so the pattern of the opposed spins is in doubt. The list leaves out further states, from −8.0 up. In the list, the states at 0 and +54 are metals.", "By our own fit to the orders' energies, the couplings compete. So a non-collinear order, which this search leaves out, may be lower on the undistorted crystal, although this order's distortion can make up for that.", "In its magnetic order, a distortion shifts atoms by up to 0.03 Å, which is averaged out in the structure that is given. Before that averaging, half of Eu has 6 N (3 at 2.51 and 3 at 2.73 Å) and half has 6 N (3 at 2.56 and 3 at 2.67 Å)."]}}